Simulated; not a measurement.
{"series": "AlH3(N(CH3)3)*, on the clean faces of conductors", "what_changes": "the face", "about": "These values are gathered from the members' own records, and the series may have further members that aren't given here. A pair of members is compared in the methods that have both. The methods disagree on it if two put it in opposite orders, each by more than any stated margin, and it's otherwise too close to tell if one is within that margin. Signs are counted likewise. A percentage is null where the mean size is within the margin. Agreement between methods doesn't show that they're right.", "quantities": [{"quantity": "the energy of AlH3(N(CH3)3)(g) → AlH3(N(CH3)3)*, in eV", "methods_and_checks": ["Plane-wave PAW DFT. rev-vdW-DF2 made the structures and vibrations, from starts that learned potentials proposed, and r²SCAN+rVV10, optB88-vdW and RPBE are single points on those structures. optB88-vdW is close kin to rev-vdW-DF2, so their agreement shows little, and RPBE has no dispersion, so it binds large fragments too weakly. A star marks what is adsorbed. Each fragment is alone in its cell on a clean face, where a film that grows is crowded and rough. Energies are electronic, with no zero-point energy unless they say so. Against 9 binding energies of H, O and small molecules on Ru, Rh and Ir, derived from measurements, the mean absolute error was 0.33 eV (29% of the mean size) in rev-vdW-DF2, 0.49 (43%) in r²SCAN+rVV10, 0.33 (29%) in optB88-vdW and 0.29 (25%) in RPBE. In rev-vdW-DF2, all of them were too strong. RPBE's error is mostly that of NH₃ and two alkanes, which it binds too weakly or not at all. In rev-vdW-DF2, 7 differences between them of over 0.2 eV (0.61 on average) were 25% off, and 100% had the right sign. So rev-vdW-DF2 missed our pass mark (0.2 eV and 25%, with differences under 50% off and 85% right in sign). Trends between faces are barely tested. No measured case had a halogen, a precursor or a large ligand, or was on Mo or a compound. In all 26 whole reactions that were checked against tabulated enthalpies (of metal halides, carbonyls and RuO₄), all four methods put the way from the gaseous precursor to the film too far uphill, by a mean 1.6 to 1.9 eV a molecule (47% to 57% of the mean size). Their spread doesn't show this error, and how it's shared among the steps is unknown."], "members": [{"member": "Al₃Sc(111)", "note": "In DFT 2 of its 5 starts didn't stay whole, and the lowest of those became AlH2(N(CH3)3)* + H*, so this minimum may be a high and short-lived one, whose energy is no guide to how strongly the face binds it.", "rev-vdW-DF2": -1.5, "r²SCAN+rVV10": -1.63, "optB88-vdW": -1.5, "RPBE": -0.69}, {"member": "Al₃Ta(110)", "rev-vdW-DF2": -1.6, "r²SCAN+rVV10": -1.83, "optB88-vdW": -1.53, "RPBE": -0.76}, {"member": "Al₃Ti(110)", "rev-vdW-DF2": -1.46, "r²SCAN+rVV10": -1.67, "optB88-vdW": -1.39, "RPBE": -0.62}, {"member": "Co(0001)", "rev-vdW-DF2": -2.9, "r²SCAN+rVV10": -3.05, "optB88-vdW": -2.74, "RPBE": -1.69}, {"member": "CoAl(110)", "rev-vdW-DF2": -3.44, "r²SCAN+rVV10": -3.92, "optB88-vdW": -3.29, "RPBE": -2.48}, {"member": "Cu(111)", "rev-vdW-DF2": -1.56, "r²SCAN+rVV10": -2.0, "optB88-vdW": -1.51, "RPBE": -0.54}, {"member": "D0₂₃-ZrAl₃(110)", "note": "In DFT 1 of its 5 starts didn't stay whole, and the lowest of those became AlH2(N(CH3)3)* + H*, so this minimum may be a high and short-lived one, whose energy is no guide to how strongly the face binds it.", "rev-vdW-DF2": -1.72, "r²SCAN+rVV10": -1.93, "optB88-vdW": -1.66, "RPBE": -0.9}, {"member": "Ir(111)", "rev-vdW-DF2": -4.49, "r²SCAN+rVV10": -5.29, "optB88-vdW": -4.27, "RPBE": -3.33}, {"member": "IrAl(110)", "rev-vdW-DF2": -3.66, "r²SCAN+rVV10": -4.23, "optB88-vdW": -3.49, "RPBE": -2.75}, {"member": "Mo(110)", "note": "In DFT 1 of its 3 starts didn't stay whole, and the lowest of those became AlH2(N(CH3)3)* + H*, so this minimum may be a high and short-lived one, whose energy is no guide to how strongly the face binds it.", "rev-vdW-DF2": -3.54, "r²SCAN+rVV10": -3.95, "optB88-vdW": -3.43, "RPBE": -2.6}, {"member": "Ni(111)", "rev-vdW-DF2": -2.93, "r²SCAN+rVV10": -3.25, "optB88-vdW": -2.79, "RPBE": -1.76}, {"member": "NiAl(100)", "rev-vdW-DF2": -2.79, "r²SCAN+rVV10": -3.17, "optB88-vdW": -2.75, "RPBE": -1.94}, {"member": "NiAl(110)", "rev-vdW-DF2": -1.94, "r²SCAN+rVV10": -2.34, "optB88-vdW": -1.83, "RPBE": -1.05}, {"member": "Ni₂Al₃(10-11)", "rev-vdW-DF2": -2.08, "r²SCAN+rVV10": -2.41, "optB88-vdW": -2.03, "RPBE": -1.3}, {"member": "Pt(111)", "rev-vdW-DF2": -0.49, "r²SCAN+rVV10": -0.62, "optB88-vdW": -0.58, "RPBE": 0.31}, {"member": "Rh(111)", "rev-vdW-DF2": -4.02, "r²SCAN+rVV10": -4.65, "optB88-vdW": -3.84, "RPBE": -2.84}, {"member": "RhAl(110)", "rev-vdW-DF2": -3.18, "r²SCAN+rVV10": -3.62, "optB88-vdW": -3.03, "RPBE": -2.24}, {"member": "Ru(0001)", "rev-vdW-DF2": -4.16, "r²SCAN+rVV10": -4.76, "optB88-vdW": -3.97, "RPBE": -3.03}, {"member": "RuAl(100)", "rev-vdW-DF2": -2.11, "r²SCAN+rVV10": -2.33, "optB88-vdW": -2.07, "RPBE": -1.28}, {"member": "RuAl(110)", "rev-vdW-DF2": -3.71, "r²SCAN+rVV10": -4.13, "optB88-vdW": -3.58, "RPBE": -2.74}, {"member": "W(110)", "rev-vdW-DF2": -3.84, "r²SCAN+rVV10": -4.42, "optB88-vdW": -3.68, "RPBE": -2.93}, {"member": "γ-TiAl(110)", "rev-vdW-DF2": -1.9, "r²SCAN+rVV10": -2.16, "optB88-vdW": -1.82, "RPBE": -1.03}, {"member": "η₂-CuAl(001)", "rev-vdW-DF2": -2.17, "r²SCAN+rVV10": -2.48, "optB88-vdW": -2.17, "RPBE": -1.3}, {"member": "θ-CuAl₂(001)", "rev-vdW-DF2": -1.75, "r²SCAN+rVV10": -2.0, "optB88-vdW": -1.72, "RPBE": -1.04}, {"member": "θ-CuAl₂(101)", "note": "It is 0.15 eV higher in rev-vdW-DF2 in the lowest pose found with no bond past the usual limit.", "rev-vdW-DF2": -1.18, "r²SCAN+rVV10": -1.4, "optB88-vdW": -1.16, "RPBE": -0.29}], "agreement": {"margin": 0.05, "all methods but RPBE": {"on_each_member's_sign": {"agree": 25, "disagree": 0}, "on_each_pair's_order": {"agree": 285, "disagree": 3, "too_close_to_tell": 12}}, "all methods": {"on_each_member's_sign": {"agree": 24, "disagree": 1}, "on_each_pair's_order": {"agree": 279, "disagree": 8, "too_close_to_tell": 13}}, "r²SCAN+rVV10 against rev-vdW-DF2": {"on_each_member's_sign": {"agree": 25, "disagree": 0}, "on_each_pair's_order": {"agree": 288, "disagree": 2, "too_close_to_tell": 10}, "mean_difference": -0.365, "mean_absolute_difference_as_percent_of_the_mean_size": 14.2, "mean_absolute_difference_in_changes_between_members_as_percent_of_their_mean_size": 15.8}, "optB88-vdW against rev-vdW-DF2": {"on_each_member's_sign": {"agree": 25, "disagree": 0}, "on_each_pair's_order": {"agree": 289, "disagree": 0, "too_close_to_tell": 11}, "mean_difference": 0.0916, "mean_absolute_difference_as_percent_of_the_mean_size": 3.9, "mean_absolute_difference_in_changes_between_members_as_percent_of_their_mean_size": 6.7}, "RPBE against rev-vdW-DF2": {"on_each_member's_sign": {"agree": 24, "disagree": 1}, "on_each_pair's_order": {"agree": 284, "disagree": 5, "too_close_to_tell": 11}, "mean_difference": 0.932, "mean_absolute_difference_as_percent_of_the_mean_size": 36.3, "mean_absolute_difference_in_changes_between_members_as_percent_of_their_mean_size": 12.2}}}]}